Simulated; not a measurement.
{"what": "the Mg 2p, O 1s and N 1s XPS lines at a defect", "defect": "Mg in place of Hf", "place": "3.1 Å from the electrode's outer plane at interface 1, in the amorphous HfO₂", "stack": "amorphous HfO₂ between TiN(001) electrodes with 5.2 more O per nm²", "series": ["XPS lines: Impurities in place of the oxide's cation at interface 1, in a stack of amorphous HfO₂ between TiN(001) electrodes with 5.2 more O per nm², by the element"], "model": "The clean cell has 301 atoms and an area of 116 Å², with sides of 10.8 and 10.8 Å. It repeats the electrode and the oxide with no vacuum, so it's a shorted capacitor with two interfaces, whose outer planes of metal are 20.0 Å apart. The electrode is 5 atomic planes of rock-salt TiN(001). It has r²SCAN's lattice. The oxide has 6 O atoms beyond its formula for each interface. So thin a glass lies partly in layers along the electrodes. In r²SCAN this glass's bands lie about 0.3 eV higher in its middle than near its faces, which a charged defect feels. The learned potential PET-MAD melted the oxide and cooled it over 19 ps to its bulk's density, with springs that kept the electrode whole and the layers from mixing. r²SCAN took the lowest of 3 such stacks, tried 14 local disturbances on it (none of the last round lowered it by over 0.06 eV), and relaxed its atoms and period. It is one model, and a real interface has many structures. A barrier comes from a straight line through the oxide's inner potentials, extended towards the metal, though in a glass they can bend. ", "method": "XPS binding energies by ΔSCF in VASP 6.6.1, with plane waves to 420 eV and PAW potentials, in the meta-GGA r²SCAN, the meta-GGA LAK and the GGA PBEsol, each self-consistent. A binding energy is the total energy with one core electron taken from one atom, less the ground state's, with the atoms held. The valence electrons relax about the hole. The hole is spherical and has no spin, and the other core electrons are frozen, so there are no multiplets, spin–orbit splittings, satellites or widths. The structures were relaxed beforehand in our DFT code's r²SCAN. The runs have the one k-point (¼, ¼, 0), 0.2 eV of Gaussian smearing and no spin. The electron goes to the Fermi level, so the cell stays neutral. The hole's periodic images are removed by this study's own model of a Gaussian charge between grounded plates, with the oxide's calculated optical permittivity. The metal's electrons screen the hole, partly on its own atom, whose gain is counted in the bands within about 1 eV of the Fermi level. Holes are made only in the metal and within about 5.5 Å of it, since in so small a cell a further one and its images can pull the oxide's conduction band down to the Fermi level. The defect has the lowest form that a search found near its site, from starts that were built by rule or proposed by learned potentials. It's named as it was built, and its bonds show what it became. Only a few of the added and near atoms have a hole. Most near ones were picked for a bond to an added atom or for the largest change of their potential in our DFT code, so they aren't typical. The Fermi level sets its charge. Its own images are removed by that model too, with the static permittivity and a charge that is fitted to the far atoms' levels. The PAW files are Hf_sv_GW, Mg_GW, N, O and Ti_sv. Where mixing didn't settle, a run went on by direct minimisation, and any error from FEXCP is that first try's.", "known_errors": "Against measurements, this study's HSE06 values (r²SCAN's at metals) were off on average by 0.32 eV (28.4%) in 55 shifts of atoms at interfaces or defects (with the right sign in 50 of the 51 of 0.3 eV or more), 0.33 eV (12.1%) in 16 shifts between layers (with the right sign in 16 of the 16 of 0.3 eV or more) and 0.42 eV (42% of a typical shift of 1 eV) in 38 lines counted from another element's or from a metal's Fermi level. Our marks are 25% with nine right signs in ten for each of the first two groups, and 0.5 eV for the third. By those, the first misses. Without GeO₂'s values, whose miss led us to change Ge's PAW file, the first group was 0.29 eV (26.6%) off, and the first misses. 49 more measured values have no calculated one. A measured peak's assignment to a bonding is itself often inferred, and some were measured on another shell, as Ga's and Ge's 3d. Of the shifts in the first two groups, O's 12 were 0.50 eV (32.1%) off. As a test of the frozen core, HSE06's shifts between gas molecules were set against all-electron ΔSCF in PySCF: Mg 2p was, in one shift, 0.18 eV (11%) too large; O 1s was, on average over 15 shifts, 0.02 eV (1%) off; N 1s was, on average over 5 shifts, 0.07 eV (2%) off. The oxide's binding energies include this model's interface dipole, and are probably too high: against 18 measurements, such stacks' barriers for electrons in our DFT code's HSE06 were 0.8 eV off on average (25%) with oxidised interfaces and 1.3 eV (42%) with stoichiometric ones, mostly too low. In r²SCAN, in two stacks on Ru, a 4 × 4 mesh of k-points lowered the metal's line by 0.12 to 0.13 eV, which can be most of a metal atom's shift, and six of the oxide's by up to 0.06 eV (6% of a shift of 1 eV). In four stacks, twice the area moved eight of the oxide's lines by −0.07 to +0.12 eV. It raised most those whose hole draws part of an electron into the oxide, as happens where the barrier is low. ", "notes": ["In r²SCAN this glass's bands lie about 0.3 eV higher in its middle than near its faces, which a charged defect feels. "], "conventions": "A shift is positive where the binding energy is higher, and counts from a layer's mean line in the clean stack: O 1s from that of the amorphous HfO₂ and N 1s from that of the electrode. A mean line is that of the layer's regular inner atoms, with their mean initial state and the mean screening of up to three of them. In the oxide they are those 3 to 5.5 Å from the metal, which screens them more than it would a thick film, and so unevenly that this zero is uncertain by a few tenths of an eV. A shift's initial-state part is that of the core's Kohn–Sham level in the ground state, and its final-state part is the rest, which comes from how the hole is screened. Each binding energy is calculated as a difference from the same line in a gas, and put on an absolute scale by the measured Mg 2p at 57.64 eV in Mg (as given in de Jesus Oliveira Araújo, J. Mol. Model., 32, 408, 2026), O 1s at 539.9 eV in H₂O (as given in Huang, J. Chem. Theory Comput., 20, 7990, 2024) and N 1s at 405.56 eV in NH₃ (as given in Huang, J. Chem. Theory Comput., 20, 7990, 2024). A shift uses no measured value. Bader charges are our DFT code's, in r²SCAN, without the hole. Atoms keep their numbers in the clean stack. A depth counts from the plane that divides two layers, which an interface's own atoms can lie on either side of. Added atoms follow the last. A change is an atom's binding energy with the defect, less its own in the clean stack. Places in Å count from the defect's centre, with z across the layers.", "mean_lines_of_the_clean_stack": [{"line": "N 1s", "layer": "electrode", "inner_atoms": 13, "of_which_a_hole_counts_in_the_mean": 1, "shift_eV": "the zero", "N 1s binding energy from the Fermi level, eV": {"r²SCAN": 397.29, "LAK": 397.24, "PBEsol": 397.5}, "standard_deviation_of_their_initial_state_shifts_in_PBEsol_eV": 0.02}, {"line": "O 1s", "layer": "amorphous HfO₂", "inner_atoms": 31, "of_which_a_hole_counts_in_the_mean": 3, "shift_eV": "the zero", "O 1s binding energy from the Fermi level, eV": {"r²SCAN": 530.04, "LAK": 530.01, "PBEsol": 530.18}, "standard_deviation_of_their_initial_state_shifts_in_PBEsol_eV": 0.27, "part of the line that is screening by the other layers, in the continuum model, eV": -0.31}], "the_same_atoms_in_the_clean_stack": [{"atom": "O286", "place": "4.1 Å into the amorphous HfO₂ from the electrode's outer plane at interface 1", "bonds_angstrom": {"Hf191": 1.992, "Hf280": 2.043, "Hf160": 2.146}, "bond_angles_degrees": [101, 108, 112], "bader_charge": -1.29, "O 1s shift, eV": {"r²SCAN": -0.43, "LAK": -0.43, "PBEsol": -0.41}, "parts_of_PBEsol's_shift_eV": {"initial_state": -0.42, "final_state": 0.01}, "O 1s binding energy from the Fermi level, eV": {"r²SCAN": 529.61, "LAK": 529.58, "PBEsol": 529.77}, "its_gain_of_electrons_with_the_hole_in_r²SCAN": 0.0}, {"atom": "N105", "place": "in the electrode's outer plane at interface 1", "bonds_angstrom": {"Ti81": 2.101, "Ti123": 2.127, "Ti130": 2.144, "Ti110": 2.176, "Ti109": 2.176, "Hf191": 2.746}, "bader_charge": -1.73, "N 1s shift, eV": {"r²SCAN": -0.74, "LAK": -0.77, "PBEsol": -0.69}, "parts_of_PBEsol's_shift_eV": {"initial_state": -0.55, "final_state": -0.14}, "N 1s binding energy from the Fermi level, eV": {"r²SCAN": 396.55, "LAK": 396.47, "PBEsol": 396.81}}], "with_the_defect": [{"place": "3.1 Å into the amorphous HfO₂ from the electrode's outer plane at interface 1", "new_bonds_angstrom": {"O152–Hf256": 2.51, "O213–Mg302": 2.04, "O220–Mg302": 2.02, "Hf266–O268": 2.49, "O275–Mg302": 2.08, "O283–Mg302": 2.03, "O286–Mg302": 1.91}, "broken_bonds_angstrom": {"O152–Hf218": 3.17}, "atoms_with_a_hole": [{"atom": "Mg302", "which": "added", "place": "3.1 Å into the amorphous HfO₂ from the electrode's outer plane at interface 1", "bonds_angstrom": {"O286": 1.913, "O220": 2.016, "O283": 2.028, "O213": 2.044, "O275": 2.084}, "bader_charge": 1.77, "Mg 2p binding energy from the Fermi level, eV": {"r²SCAN": 49.28, "LAK": 49.59, "PBEsol": 49.08}, "its_gain_of_electrons_with_the_hole_in_r²SCAN": 0.0}, {"atom": "O286", "which": "bonded to the added Mg", "place": "4.2 Å into the amorphous HfO₂ from the electrode's outer plane at interface 1", "bonds_angstrom": {"Mg302": 1.913, "Hf280": 1.995, "Hf160": 2.039}, "bond_angles_degrees": [109, 111, 123], "bader_charge": -1.38, "O 1s shift, eV": {"r²SCAN": -0.89, "LAK": -0.88, "PBEsol": -0.85}, "parts_of_PBEsol's_shift_eV": {"initial_state": -1.03, "final_state": 0.18}, "O 1s binding energy from the Fermi level, eV": {"r²SCAN": 529.15, "LAK": 529.13, "PBEsol": 529.33}, "its_gain_of_electrons_with_the_hole_in_r²SCAN": 0.0, "change_eV": {"r²SCAN": -0.46, "LAK": -0.45, "PBEsol": -0.44}, "parts_of_PBEsol's_change_eV": {"initial_state": -0.62, "final_state": 0.18}}, {"atom": "N105", "which": "3.4 Å from the defect's centre", "place": "in the electrode's outer plane at interface 1", "bonds_angstrom": {"Ti81": 2.047, "Ti123": 2.103, "Ti109": 2.134, "Ti130": 2.159, "Ti110": 2.18}, "bader_charge": -1.68, "N 1s shift, eV": {"r²SCAN": -0.98, "LAK": -1.0, "PBEsol": -0.93}, "parts_of_PBEsol's_shift_eV": {"initial_state": -0.85, "final_state": -0.08}, "N 1s binding energy from the Fermi level, eV": {"r²SCAN": 396.31, "LAK": 396.23, "PBEsol": 396.57}, "change_eV": {"r²SCAN": -0.24, "LAK": -0.23, "PBEsol": -0.24}, "parts_of_PBEsol's_change_eV": {"initial_state": -0.29, "final_state": 0.05}}], "near_atoms_angstrom": {"Mg302": [0.0, 0.0, 0.0], "O286": [-1.35, -0.8, 1.09], "O220": [1.46, 0.69, -1.2], "O283": [0.22, 1.72, 1.06], "O213": [1.61, -0.61, 1.1], "O275": [-0.72, -1.55, -1.19], "O291": [-1.2, 2.53, -1.19], "Hf164": [3.15, 0.29, -0.06], "Hf160": [-2.56, -1.96, -0.07], "Hf131": [1.4, 1.31, 2.63], "O230": [-3.11, 0.05, -1.16], "Ti130": [1.2, 0.82, -2.99], "O268": [-2.53, 1.87, 1.12], "N105": [-0.91, 0.42, -3.23], "Ti109": [-0.5, -1.65, -2.93], "Hf280": [-2.43, 0.24, 2.41], "O196": [-0.62, 0.5, 3.36]}, "PBEsol's initial-state changes of the near atoms' lines, with no hole, eV": {"O286 1s": -0.62, "O220 1s": -0.23, "O283 1s": -0.46, "O213 1s": -0.02, "O275 1s": -0.19, "O291 1s": -0.33, "Hf164 4f": -0.11, "Hf160 4f": -0.19, "Hf131 4f": -0.1, "O230 1s": -0.29, "Ti130 2p": -0.03, "O268 1s": -0.14, "N105 1s": -0.29, "Ti109 2p": -0.16, "Hf280 4f": -0.17, "O196 1s": -0.07}}], "agreement_of_the_functionals_on_the_changes": {"margin": 0.1, "all methods": {"on_each_atom's_sign": {"agree": 2, "disagree": 0}, "on_each_pair's_order": {"agree": 1, "disagree": 0}}, "LAK against r²SCAN": {"on_each_atom's_sign": {"agree": 2, "disagree": 0}, "on_each_pair's_order": {"agree": 1, "disagree": 0}, "mean_difference": 0.01, "mean_absolute_difference_as_percent_of_the_mean_size": 2.9, "mean_absolute_difference_in_changes_between_atoms_as_percent_of_their_mean_size": 0.0}, "PBEsol against r²SCAN": {"on_each_atom's_sign": {"agree": 2, "disagree": 0}, "on_each_pair's_order": {"agree": 1, "disagree": 0}, "mean_difference": 0.01, "mean_absolute_difference_as_percent_of_the_mean_size": 2.9, "mean_absolute_difference_in_changes_between_atoms_as_percent_of_their_mean_size": 9.1}}, "median minutes for one hole on 32 CPUs, with each functional starting from the last one's orbitals": {"PBEsol": 13.1, "r²SCAN": 8.8, "LAK": 8.2}, "run_times": ["single points of the ground state in VASP, in PBEsol, then r²SCAN, then LAK, 2 runs (301 atoms): 1,914 to 3,814 s each on 32 vCPUs (AMD EPYC, Intel Xeon).", "single points with a core hole in VASP, in PBEsol, then r²SCAN, then LAK, 8 runs (301 atoms): 1,150 to 2,155 s each on 32 vCPUs (AMD EPYC, Intel Xeon)."]}